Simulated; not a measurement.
{"material": "Hg₀.₃₁₂₅Zn₀.₂₅Mg₀.₄₃₇₅Se/Al₀.₈₁₂₅Ga₀.₁₈₇₅As₀.₂₅Sb₀.₇₅ on InP(110)", "family": "junctions between semiconductors of different families", "design": {"substrate": "InP", "face": "110", "first": "Hg0.3125Zn0.25Mg0.4375Se", "second": "Al0.8125Ga0.1875As0.25Sb0.75"}, "junction": "Hg₀.₃₁₂₅Zn₀.₂₅Mg₀.₄₃₇₅Se/Al₀.₈₁₂₅Ga₀.₁₈₇₅As₀.₂₅Sb₀.₇₅ on InP(110)", "substrate": "InP", "face": "110", "method": "VASP. Each layer is strained to the substrate's lattice and relaxed in r²SCAN+rVV10. Its band edges are HSE06's, plus the shift that spin–orbit coupling gives the valence edge in r²SCAN. A superlattice of the two, relaxed in r²SCAN, lines them up. An alloy's conduction edge is the centre of its lowest unfolded valley. Its valence edge comes from the centre of its cell's three top levels, split again by the standard three-band formula, with its parents' calculated splitting under this strain and the cell's own strength of spin–orbit coupling.", "check_against_measurements": {"summary": "Against 14 measured junctions between families, the barrier for holes missed by 0.38 eV on average and by up to 0.75. Ten have germanium or its tin alloy as one side, six of them from one laboratory, and all ten steps came out too large in size. Only two join a III–V to a II–VI, and both came out about 0.2 eV too small. The other two, with silicon and copper chloride, came out 0.6 eV too small, and silicon-rich layers were left out of these rules after that was seen. Ten were measured on (001), where the offset depends on the interface's make-up, and all were calculated on (110). Barriers for electrons missed by 0.34 on average, their changes were no better than predicting none, and the gaps weren't scored.", "properties": {"barrier for holes": {"bar": "missed, with values 0.38 eV off on average against a bar of 0.34, though its error in a change is 0.17 where predicting no change has 0.49", "least_change_taken_as_resolved": "0.65 eV"}}, "failed": {"barrier for electrons": "an error in a change of 0.34 eV, against a bar of 0.17 and 0.33 for predicting no change"}}, "limits": "The atoms are at rest and the interfaces abrupt. Each layer is taken as coherent and uniform, whether or not it could be grown so. This method's gaps are mostly too small, by up to about 0.3 eV in cubic III–V compounds, 0.5 in cubic II–VI ones and 0.9 in ZnO, so it can close a narrow gap that is really open. Real interfaces between families mix and dope each other, which is left out. Against the centre of the top levels in cells of 256 atoms, in r²SCAN without spin–orbit coupling, an alloy's valence edge was mostly within 0.04 eV, but up to 0.12 too low in alloys of very unlike anions, whose highest, partly localised level lay up to 0.18 above it. The small cell also mixes the valleys, so the conduction edge can lie 0.3 eV above the cell's lowest level, and is then uncertain by about 0.1.", "definition": "A barrier is the step in energy that a carrier meets in passing from the first layer into the second, as the mean of the superlattice's two interfaces. For electrons it is the second layer's conduction edge less the first's, and for holes the first layer's valence edge less the second's.", "barriers_eV": {"HSE06": {"electrons": 0.844, "holes": -1.432}, "HSE06 with spin–orbit coupling": {"electrons": 0.844, "holes": -1.498}}, "alignment_as_calculated": "of type II, with electrons in the first layer and holes in the second, whose edges lie 0.20 eV apart (within the method's error of touching)", "first_layer": {"material": "Hg0.3125Zn0.25Mg0.4375Se", "cell": "one special quasirandom structure of 32 atoms", "unstrained_a_by_Vegards_law_A": 5.934, "mean_strain_in_plane_percent": -0.83, "strain_along_growth_axis_percent": 0.62, "mean_tensile_stress_in_plane_GPa": -0.7, "mean_bond_lengths_A": {"Hg–Se": 2.651, "Mg–Se": 2.556, "Zn–Se": 2.466}, "band_gap_eV": {"HSE06": 1.784, "HSE06 with spin–orbit coupling": 1.7}, "HSE06_valleys_above_conduction_edge_eV": {"Γ": [0.0], "L": [1.58, 1.52, 1.4, 1.51], "X": [2.02, 2.02, 1.96], "Δ": [2.13, 2.13, 2.06]}, "splitting_of_top_two_valence_bands_from_its_parents_under_this_strain_eV": 0.047, "small_cells_own_highest_level_above_the_valence_edge_eV": 0.023, "structure_before_relaxing": {"cell_A": [[8.323, 0.0, 0.0], [0.0, 11.77, 0.0], [0.0, 0.0, 8.434]], "symbols": ["Mg", "Se", "Hg", "Se", "Mg", "Se", "Hg", "Se", "Mg", "Se", "Zn", "Se", "Hg", "Se", "Mg", "Se", "Zn", "Se", "Hg", "Se", "Hg", "Se", "Mg", "Se", "Zn", "Se", "Mg", "Se", "Zn", "Se", "Mg", "Se"], "positions_A": [[0.0, 0.0, 1.054], [0.0, 1.471, 3.163], [2.081, 2.942, 3.163], [2.081, 4.414, 1.054], [0.0, 0.0, 5.271], [0.0, 1.471, 7.38], [2.081, 2.942, 7.38], [2.081, 4.414, 5.271], [0.0, 5.885, 1.054], [0.0, 7.356, 3.163], [2.081, 8.828, 3.163], [2.081, 10.299, 1.054], [0.0, 5.885, 5.271], [0.0, 7.356, 7.38], [2.081, 8.828, 7.38], [2.081, 10.299, 5.271], [4.161, 0.0, 1.054], [4.161, 1.471, 3.163], [6.242, 2.942, 3.163], [6.242, 4.414, 1.054], [4.161, 0.0, 5.271], [4.161, 1.471, 7.38], [6.242, 2.942, 7.38], [6.242, 4.414, 5.271], [4.161, 5.885, 1.054], [4.161, 7.356, 3.163], [6.242, 8.828, 3.163], [6.242, 10.299, 1.054], [4.161, 5.885, 5.271], [4.161, 7.356, 7.38], [6.242, 8.828, 7.38], [6.242, 10.299, 5.271]]}, "structure_after_relaxing": {"cell_A": [[8.323, 0.0, 0.0], [0.0, 11.77, 0.0], [0.0, 0.0, 8.444]], "symbols": ["Mg", "Se", "Hg", "Se", "Mg", "Se", "Hg", "Se", "Mg", "Se", "Zn", "Se", "Hg", "Se", "Mg", "Se", "Zn", "Se", "Hg", "Se", "Hg", "Se", "Mg", "Se", "Zn", "Se", "Mg", "Se", "Zn", "Se", "Mg", "Se"], "positions_A": [[0.01, -0.06, 1.044], [0.001, 1.387, 3.146], [2.124, 2.977, 3.128], [2.146, 4.596, 1.045], [0.014, -0.024, 5.262], [-0.056, 1.411, 7.384], [2.126, 2.941, 7.417], [2.175, 4.508, 5.28], [0.001, 5.956, 1.07], [0.05, 7.492, 3.089], [2.13, 8.799, 3.144], [2.148, 10.249, 1.122], [-0.032, 5.992, 5.277], [0.001, 7.463, 7.488], [2.137, 8.824, 7.415], [2.015, 10.136, 5.211], [4.147, -0.105, 1.075], [4.177, 1.328, 3.048], [6.223, 3.016, 3.117], [6.183, 4.564, 0.969], [4.148, -0.066, 5.297], [4.23, 1.351, 7.542], [6.225, 2.956, 7.406], [6.098, 4.473, 5.328], [4.166, 5.964, 1.057], [4.106, 7.304, 3.166], [6.186, 8.825, 3.153], [6.178, 10.298, 1.065], [4.139, 5.951, 5.265], [4.161, 7.269, 7.379], [6.186, 8.823, 7.425], [6.327, 10.183, 5.288]]}}, "second_layer": {"material": "Al0.8125Ga0.1875As0.25Sb0.75", "cell": "one special quasirandom structure of 32 atoms", "unstrained_a_by_Vegards_law_A": 6.031, "mean_strain_in_plane_percent": -2.42, "strain_along_growth_axis_percent": 1.72, "mean_tensile_stress_in_plane_GPa": -3.2, "mean_bond_lengths_A": {"Al–As": 2.469, "Al–Sb": 2.628, "Ga–As": 2.486, "Ga–Sb": 2.614}, "band_gap_eV": {"HSE06": 1.197, "HSE06 with spin–orbit coupling": 1.046}, "HSE06_valleys_above_conduction_edge_eV": {"X": [0.32, 0.35, 0.0], "Δ": [0.35, 0.36, 0.06], "L": [0.77, 0.78, 0.33, 0.33], "Γ": [0.74]}, "splitting_of_top_two_valence_bands_from_its_parents_under_this_strain_eV": 0.178, "small_cells_own_highest_level_above_the_valence_edge_eV": 0.037, "structure_before_relaxing": {"cell_A": [[8.323, 0.0, 0.0], [0.0, 11.77, 0.0], [0.0, 0.0, 8.655]], "symbols": ["Al", "As", "Al", "Sb", "Al", "Sb", "Ga", "Sb", "Al", "As", "Ga", "Sb", "Al", "Sb", "Ga", "As", "Al", "As", "Al", "Sb", "Al", "Sb", "Al", "Sb", "Al", "Sb", "Al", "Sb", "Al", "Sb", "Al", "Sb"], "positions_A": [[0.0, 0.0, 1.082], [0.0, 1.471, 3.246], [2.081, 2.942, 3.246], [2.081, 4.414, 1.082], [0.0, 0.0, 5.41], [0.0, 1.471, 7.574], [2.081, 2.942, 7.574], [2.081, 4.414, 5.41], [0.0, 5.885, 1.082], [0.0, 7.356, 3.246], [2.081, 8.828, 3.246], [2.081, 10.299, 1.082], [0.0, 5.885, 5.41], [0.0, 7.356, 7.574], [2.081, 8.828, 7.574], [2.081, 10.299, 5.41], [4.161, 0.0, 1.082], [4.161, 1.471, 3.246], [6.242, 2.942, 3.246], [6.242, 4.414, 1.082], [4.161, 0.0, 5.41], [4.161, 1.471, 7.574], [6.242, 2.942, 7.574], [6.242, 4.414, 5.41], [4.161, 5.885, 1.082], [4.161, 7.356, 3.246], [6.242, 8.828, 3.246], [6.242, 10.299, 1.082], [4.161, 5.885, 5.41], [4.161, 7.356, 7.574], [6.242, 8.828, 7.574], [6.242, 10.299, 5.41]]}, "structure_after_relaxing": {"cell_A": [[8.323, 0.0, 0.0], [0.0, 11.77, 0.0], [0.0, 0.0, 8.675]], "symbols": ["Al", "As", "Al", "Sb", "Al", "Sb", "Ga", "Sb", "Al", "As", "Ga", "Sb", "Al", "Sb", "Ga", "As", "Al", "As", "Al", "Sb", "Al", "Sb", "Al", "Sb", "Al", "Sb", "Al", "Sb", "Al", "Sb", "Al", "Sb"], "positions_A": [[0.009, 0.109, 1.204], [0.015, 1.432, 3.28], [2.081, 2.784, 3.257], [2.057, 4.352, 1.134], [0.1, 0.012, 5.309], [0.019, 1.401, 7.573], [2.055, 2.981, 7.592], [2.057, 4.353, 5.376], [0.026, 5.994, 1.21], [0.038, 7.372, 3.272], [2.005, 8.857, 3.334], [2.063, 10.294, 1.118], [0.011, 5.973, 5.301], [0.023, 7.359, 7.576], [2.067, 8.981, 7.478], [2.059, 10.309, 5.355], [4.148, 0.083, 1.212], [4.142, 1.425, 3.28], [6.238, 2.768, 3.272], [6.267, 4.371, 1.142], [4.05, -0.011, 5.3], [4.132, 1.416, 7.574], [6.257, 2.96, 7.58], [6.271, 4.367, 5.368], [4.139, 5.904, 1.093], [4.142, 7.365, 3.27], [6.353, 8.763, 3.261], [6.256, 10.312, 1.142], [4.156, 5.877, 5.413], [4.135, 7.383, 7.573], [6.251, 8.914, 7.589], [6.251, 10.319, 5.369]]}}, "superlattice_before_relaxing": {"cell_A": [[8.323, 0.0, 0.0], [0.0, 11.77, 0.0], [0.0, 0.0, 34.239]], "symbols": ["Mg", "Se", "Hg", "Se", "Mg", "Se", "Hg", "Se", "Mg", "Se", "Zn", "Se", "Hg", "Se", "Mg", "Se", "Zn", "Se", "Hg", "Se", "Hg", "Se", "Mg", "Se", "Zn", "Se", "Mg", "Se", "Zn", "Se", "Mg", "Se", "Mg", "Se", "Hg", "Se", "Mg", "Se", "Hg", "Se", "Mg", "Se", "Zn", "Se", "Hg", "Se", "Mg", "Se", "Zn", "Se", "Hg", "Se", "Hg", "Se", "Mg", "Se", "Zn", "Se", "Mg", "Se", "Zn", "Se", "Mg", "Se", "Al", "As", "Al", "Sb", "Al", "Sb", "Ga", "Sb", "Al", "As", "Ga", "Sb", "Al", "Sb", "Ga", "As", "Al", "As", "Al", "Sb", "Al", "Sb", "Al", "Sb", "Al", "Sb", "Al", "Sb", "Al", "Sb", "Al", "Sb", "Al", "As", "Al", "Sb", "Al", "Sb", "Ga", "Sb", "Al", "As", "Ga", "Sb", "Al", "Sb", "Ga", "As", "Al", "As", "Al", "Sb", "Al", "Sb", "Al", "Sb", "Al", "Sb", "Al", "Sb", "Al", "Sb", "Al", "Sb"], "positions_A": [[0.01, 11.71, 1.044], [0.001, 1.387, 3.146], [2.124, 2.977, 3.128], [2.146, 4.596, 1.045], [0.014, 11.746, 5.262], [8.267, 1.411, 7.384], [2.126, 2.941, 7.417], [2.175, 4.508, 5.28], [0.001, 5.956, 1.07], [0.05, 7.492, 3.089], [2.13, 8.799, 3.144], [2.148, 10.249, 1.122], [8.291, 5.992, 5.277], [0.001, 7.463, 7.488], [2.137, 8.824, 7.415], [2.015, 10.136, 5.211], [4.147, 11.665, 1.075], [4.177, 1.328, 3.048], [6.223, 3.016, 3.117], [6.183, 4.564, 0.969], [4.148, 11.704, 5.297], [4.23, 1.351, 7.542], [6.225, 2.956, 7.406], [6.098, 4.473, 5.328], [4.166, 5.964, 1.057], [4.106, 7.304, 3.166], [6.186, 8.825, 3.153], [6.178, 10.298, 1.065], [4.139, 5.951, 5.265], [4.161, 7.269, 7.379], [6.186, 8.823, 7.425], [6.327, 10.183, 5.288], [0.01, 11.71, 9.488], [0.001, 1.387, 11.59], [2.124, 2.977, 11.572], [2.146, 4.596, 9.489], [0.014, 11.746, 13.706], [8.267, 1.411, 15.828], [2.126, 2.941, 15.861], [2.175, 4.508, 13.724], [0.001, 5.956, 9.514], [0.05, 7.492, 11.532], [2.13, 8.799, 11.588], [2.148, 10.249, 9.566], [8.291, 5.992, 13.721], [0.001, 7.463, 15.932], [2.137, 8.824, 15.859], [2.015, 10.136, 13.655], [4.147, 11.665, 9.519], [4.177, 1.328, 11.492], [6.223, 3.016, 11.561], [6.183, 4.564, 9.413], [4.148, 11.704, 13.741], [4.23, 1.351, 15.986], [6.225, 2.956, 15.85], [6.098, 4.473, 13.772], [4.166, 5.964, 9.501], [4.106, 7.304, 11.61], [6.186, 8.825, 11.597], [6.178, 10.298, 9.509], [4.139, 5.951, 13.709], [4.161, 7.269, 15.823], [6.186, 8.823, 15.869], [6.327, 10.183, 13.732], [0.009, 0.109, 18.092], [0.015, 1.432, 20.168], [2.081, 2.784, 20.145], [2.057, 4.352, 18.022], [0.1, 0.012, 22.196], [0.019, 1.401, 24.46], [2.055, 2.981, 24.48], [2.057, 4.353, 22.264], [0.026, 5.994, 18.098], [0.038, 7.372, 20.16], [2.005, 8.857, 20.222], [2.063, 10.294, 18.006], [0.011, 5.973, 22.189], [0.023, 7.359, 24.464], [2.067, 8.981, 24.366], [2.059, 10.309, 22.243], [4.148, 0.083, 18.1], [4.142, 1.425, 20.168], [6.238, 2.768, 20.16], [6.267, 4.371, 18.03], [4.05, 11.759, 22.188], [4.132, 1.416, 24.462], [6.257, 2.96, 24.468], [6.271, 4.367, 22.256], [4.139, 5.904, 17.981], [4.142, 7.365, 20.158], [6.353, 8.763, 20.149], [6.256, 10.312, 18.03], [4.156, 5.877, 22.301], [4.135, 7.383, 24.461], [6.251, 8.914, 24.477], [6.251, 10.319, 22.257], [0.009, 0.109, 26.767], [0.015, 1.432, 28.843], [2.081, 2.784, 28.82], [2.057, 4.352, 26.697], [0.1, 0.012, 30.872], [0.019, 1.401, 33.136], [2.055, 2.981, 33.156], [2.057, 4.353, 30.94], [0.026, 5.994, 26.774], [0.038, 7.372, 28.835], [2.005, 8.857, 28.897], [2.063, 10.294, 26.682], [0.011, 5.973, 30.864], [0.023, 7.359, 33.14], [2.067, 8.981, 33.042], [2.059, 10.309, 30.919], [4.148, 0.083, 26.776], [4.142, 1.425, 28.843], [6.238, 2.768, 28.836], [6.267, 4.371, 26.705], [4.05, 11.759, 30.863], [4.132, 1.416, 33.137], [6.257, 2.96, 33.144], [6.271, 4.367, 30.931], [4.139, 5.904, 26.657], [4.142, 7.365, 28.833], [6.353, 8.763, 28.825], [6.256, 10.312, 26.705], [4.156, 5.877, 30.976], [4.135, 7.383, 33.136], [6.251, 8.914, 33.152], [6.251, 10.319, 30.933]]}, "superlattice_after_relaxing": {"cell_A": [[8.323, 0.0, 0.0], [0.0, 11.77, 0.0], [0.0, 0.0, 34.239]], "symbols": ["Mg", "Se", "Hg", "Se", "Mg", "Se", "Hg", "Se", "Mg", "Se", "Zn", "Se", "Hg", "Se", "Mg", "Se", "Zn", "Se", "Hg", "Se", "Hg", "Se", "Mg", "Se", "Zn", "Se", "Mg", "Se", "Zn", "Se", "Mg", "Se", "Mg", "Se", "Hg", "Se", "Mg", "Se", "Hg", "Se", "Mg", "Se", "Zn", "Se", "Hg", "Se", "Mg", "Se", "Zn", "Se", "Hg", "Se", "Hg", "Se", "Mg", "Se", "Zn", "Se", "Mg", "Se", "Zn", "Se", "Mg", "Se", "Al", "As", "Al", "Sb", "Al", "Sb", "Ga", "Sb", "Al", "As", "Ga", "Sb", "Al", "Sb", "Ga", "As", "Al", "As", "Al", "Sb", "Al", "Sb", "Al", "Sb", "Al", "Sb", "Al", "Sb", "Al", "Sb", "Al", "Sb", "Al", "As", "Al", "Sb", "Al", "Sb", "Ga", "Sb", "Al", "As", "Ga", "Sb", "Al", "Sb", "Ga", "As", "Al", "As", "Al", "Sb", "Al", "Sb", "Al", "Sb", "Al", "Sb", "Al", "Sb", "Al", "Sb", "Al", "Sb"], "positions_A": [[0.05, 11.59, 1.15], [-0.005, 1.25, 3.244], [2.131, 2.809, 3.057], [2.171, 4.431, 0.963], [0.01, 11.561, 5.32], [8.235, 1.246, 7.419], [2.091, 2.783, 7.349], [2.165, 4.353, 5.224], [0.031, 5.808, 1.009], [0.04, 7.316, 3.049], [2.117, 8.633, 3.063], [2.165, 10.138, 1.055], [8.281, 5.844, 5.271], [-0.012, 7.285, 7.499], [2.115, 8.651, 7.365], [2.005, 9.963, 5.161], [4.119, 11.653, 0.936], [4.166, 1.147, 3.04], [6.192, 2.833, 3.09], [6.157, 4.461, 0.962], [4.144, 11.533, 5.302], [4.204, 1.191, 7.54], [6.195, 2.795, 7.378], [6.089, 4.317, 5.302], [4.118, 5.947, 1.027], [4.092, 7.153, 3.198], [6.178, 8.644, 3.101], [6.176, 10.233, 1.062], [4.132, 5.795, 5.284], [4.146, 7.112, 7.382], [6.182, 8.65, 7.385], [6.322, 10.002, 5.244], [-0.002, 11.554, 9.524], [-0.01, 1.195, 11.646], [2.119, 2.773, 11.538], [2.124, 4.407, 9.465], [0.036, 11.545, 13.767], [8.3, 1.31, 15.833], [2.035, 3.082, 16.081], [2.2, 4.311, 13.695], [-0.016, 5.77, 9.529], [0.039, 7.309, 11.556], [2.11, 8.633, 11.524], [2.128, 10.085, 9.516], [8.331, 5.763, 13.745], [-0.002, 7.261, 16.03], [2.109, 8.688, 15.837], [2.018, 9.943, 13.616], [4.138, 11.495, 9.522], [4.165, 1.112, 11.534], [6.203, 2.806, 11.504], [6.163, 4.391, 9.389], [4.143, 11.52, 13.858], [4.164, 1.362, 15.976], [6.248, 2.831, 15.767], [6.099, 4.326, 13.696], [4.135, 5.785, 9.487], [4.1, 7.159, 11.566], [6.19, 8.659, 11.545], [6.175, 10.131, 9.467], [4.13, 5.77, 13.626], [4.165, 7.147, 15.75], [6.218, 8.7, 15.831], [6.331, 10.016, 13.681], [-0.002, 0.206, 18.035], [0.014, 1.573, 20.112], [2.085, 2.911, 20.237], [2.077, 4.618, 18.243], [0.111, 0.18, 22.175], [0.031, 1.568, 24.453], [2.067, 3.153, 24.539], [2.06, 4.516, 22.323], [-0.046, 6.121, 18.189], [0.03, 7.569, 20.189], [2.015, 9.052, 20.248], [2.066, 10.407, 18.007], [0.009, 6.136, 22.191], [0.026, 7.526, 24.46], [2.077, 9.138, 24.393], [2.069, 10.474, 22.279], [4.164, 0.166, 18.126], [4.154, 1.575, 20.157], [6.244, 2.929, 20.189], [6.295, 4.43, 18.013], [4.054, 11.928, 22.193], [4.14, 1.587, 24.465], [6.266, 3.126, 24.5], [6.275, 4.523, 22.283], [4.236, 6.015, 17.934], [4.164, 7.55, 20.09], [6.359, 8.982, 20.179], [6.257, 10.406, 17.987], [4.164, 6.043, 22.244], [4.146, 7.538, 24.43], [6.255, 9.078, 24.51], [6.257, 10.5, 22.305], [0.018, 0.266, 26.759], [0.025, 1.594, 28.834], [2.087, 2.952, 28.854], [2.067, 4.533, 26.742], [0.1, 0.223, 30.894], [0.022, 1.504, 33.217], [2.082, 3.049, 33.146], [2.06, 4.518, 30.982], [0.029, 6.162, 26.758], [0.042, 7.536, 28.809], [2.013, 9.019, 28.931], [2.075, 10.451, 26.707], [0.004, 6.146, 30.827], [0.018, 7.504, 33.081], [2.094, 9.041, 32.987], [2.064, 10.499, 30.944], [4.155, 0.247, 26.768], [4.151, 1.599, 28.824], [6.251, 2.93, 28.862], [6.272, 4.54, 26.736], [4.064, 11.933, 30.829], [4.148, 1.488, 33.139], [6.249, 3.054, 33.2], [6.287, 4.496, 30.991], [4.151, 6.08, 26.649], [4.156, 7.524, 28.847], [6.364, 8.933, 28.873], [6.261, 10.472, 26.743], [4.18, 6.021, 30.986], [4.167, 7.481, 33.176], [6.251, 9.038, 33.182], [6.262, 10.496, 30.986]]}, "run_times": ["r²SCAN+rVV10 relaxation of a strained layer in VASP, 2 runs (32 atoms): 994 to 4,284 s each on 16 vCPUs (AMD EPYC).", "r²SCAN and HSE06 levels of a strained layer in VASP, 2 runs (32 atoms): 1,131 to 1,719 s each on 16 vCPUs (AMD EPYC, Intel Xeon).", "r²SCAN levels of a strained layer, without and with spin–orbit coupling, in VASP, 2 runs (32 atoms): 420 to 797 s each on 16 vCPUs (AMD EPYC).", "r²SCAN relaxation of the superlattice in VASP (128 atoms): 4,562 s on 60 vCPUs (Intel Xeon)."]}